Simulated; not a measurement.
{"formula": "ZnBe2S3", "space_group": "Fdd2", "property": "self-trapping of a carrier as a small polaron", "of": {"carrier": "electron"}, "method": {"name": "r²SCAN supercell at one k-point, searched from several distortions in PBEsol, with the carrier's self-interaction avoided by taking its energy from an orbital of the distorted, neutral cell and its forces from a run with a twentieth of it, and corrected for the cell's size", "program": "VASP 6.6.1, with our DFT code for the permittivities, and pydefect 0.10.1 for the correction", "known_error": "In 34 cases in oxides and halides, of which only three were free holes, it agreed with measurement on whether a carrier traps itself."}, "notes": ["A starting distortion around a single atom was calculated for Be and Zn, and for no other element.", "Only a few of the crystal's bonds and sites were distorted, so a trap elsewhere isn't ruled out.", "The remaining notes are on the crystal's structure and ground state.", "The gap in r²SCAN is typically 20 to 30% too narrow, by our tests."], "values": {"trapping_energy_eV": 0.0}, "structure": {"cell": {"a": 7.148, "b": 21.424, "c": 10.031}, "sites": [["Zn", "16b", 0.0017, 0.1696, 0], ["Be", "8a", 0, 0, 0.0005], ["Be", "8a", 0, 0, 0.4999], ["Be", "16b", 0.0009, 0.1656, 0.4991], ["S", "16b", 0.0018, 0.2576, 0.1332], ["S", "16b", 0.0161, 0.4212, 0.6233], ["S", "16b", 0.0162, 0.0825, 0.6174]], "relaxed_in": "r²SCAN", "starting_structure": "a calculated one from the Alexandria database"}, "ground_state": {"method": "r²SCAN", "program": "our DFT code", "energy_above_hull_meV_per_atom": 19, "magnetic_order": "none"}, "notes_on_the_results": {"notes": ["The supercell has 72 atoms, and its images lie 10.0 Å apart. In that cell, at one mean-value k-point, away from Γ, VASP relaxed five starting distortions with PBEsol, in which none bound the electron, and then the likeliest that hadn't stayed localised with r²SCAN. In r²SCAN, at that k-point, the undistorted cell's lowest empty orbital is 41% on Be, 33% on Zn and 26% on S, counting only what lies within spheres about the atoms, which would miss much of it if it is s-like.", "No self-trapped electron was found. Held on a single Zn (one with 4 S neighbours), it costs 0.8 eV more than a free one in PBEsol. From the likeliest other starting structure it spread too far to count as localised in both functionals, even when the forces that it exerts on the atoms were artificially increased. So the trapping energy is given as 0. A large polaron, wider than the cell, isn't ruled out."]}, "run_times": {"this_property": ["Our DFT code, r²SCAN single point (24 atoms, 32 k-points): 13 s on 4 vCPUs (Intel Xeon).", "Our DFT code, r²SCAN DFPT Γ-point phonons, permittivity and Born charges with their ground state (24 atoms, 32 k-points, further k-points of its own for the field's response): 78 s on 16 vCPUs (AMD EPYC).", "pydefect, finite-size charge corrections: 7 s on 4 vCPUs (AMD EPYC)."]}}